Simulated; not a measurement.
{"formula": "MgV2O6", "space_group": "C2/m", "property": "relaxed structure and ground state", "method": {"name": "SCAN", "program": "VASP 6.6.1", "in_general": "The crystal is relaxed with density functional theory in VASP, a plane-wave PAW code, using SCAN, a meta-GGA functional, with spin. DFT starts from a learned potential's guess (PET-MAD or PET-OMat) where that lies near the starting structure, and from the starting structure too where the guess goes far. A few collinear magnetic orders are tried wherever a moment survives, and the relaxation keeps the starting symmetry unless such an order lowers it. All this is at 0 K, for perfectly ordered crystals, without zero-point energy, spin–orbit coupling, a Hubbard U or long-range dispersion forces. VASP gives the energies, forces and stresses, and our own optimiser moves the atoms and the cell, with the stress corrected for the finite cutoff."}, "caution": "Some of these results are doubtful; see the notes after them.", "values": {"volume_Å3_per_atom": 11.02, "density_g_per_cm3": 3.72, "formation_energy_eV_per_atom": -2.705, "band_gap_eV": 2.97, "least_direct_gap_eV": 2.98, "magnetic_order": "none"}, "structure": {"cell": {"a": 9.272, "b": 3.442, "c": 6.717, "beta": 112.28}, "sites": [["Mg", "2a", 0, 0, 0], ["V", "4i", 0.1924, 0, 0.6566], ["O", "4i", 0.0373, 0, 0.7226], ["O", "4i", 0.3093, 0, 0.4374], ["O", "4i", 0.3477, 0, 0.8869]], "relaxed_in": "SCAN", "starting_structure": "a measured one from the Crystallography Open Database", "before_relaxation": {"space_group": "C2/m", "cell": {"a": 9.279, "b": 3.502, "c": 6.731, "beta": 111.77}, "sites": [["Mg", "2a", 0, 0, 0], ["V", "4i", 0.1949, 0, 0.6564], ["O", "4i", 0.0393, 0, 0.7236], ["O", "4i", 0.307, 0, 0.4348], ["O", "4i", 0.3483, 0, 0.8867]]}}, "measured": ["Measured at an unlisted temperature: a = 9.279 Å, b = 3.502 Å, c = 6.731 Å and β = 111.77° (Ng and Calvo, Canadian Journal of Chemistry 50, 3619, 1972; COD 1522587). The relaxed volume is 2.3% smaller. In the measured cell, the relaxed fractional coordinates put every atom within 0.03 Å of its measured place."], "notes_on_the_results": {"notes": ["Relaxed MgV₂O₆: space group C2/m, 9 atoms in the primitive cell, 11.02 Å³ per atom, 3.72 g/cm³", "Neighbours: Mg has 6 O (2 at 2.02 and 4 at 2.17 Å) [MgO₆ octahedron, angles 75 to 105°]. V has 5 O (4 at 1.66 to 1.83 and 1 at 2.13 Å) [distorted VO₅ square pyramid; 1 more O at 2.63 Å]. O1 has 1 V at 1.66 Å and 1 Mg at 2.02 Å. O2 has 3 V (2 at 1.83 and 1 at 2.13 Å, the nearest two 140° apart). O3 has 1 V at 1.67 Å and 2 Mg at 2.17 Å. The shortest V–V distance is 3.20 Å, Mg–V 3.38 Å and Mg–Mg 3.44 Å.", "DFT ends in this structure from the starting structure. From a learned potential's guess it ends in another form, which isn't clearly lower.", "Formation energy: −2.705 eV per atom, from hcp Mg (space group P6_3/mmc), bcc V (space group Im-3m, ferromagnetic in SCAN, unlike the real metal) and O₂ molecules.", "Magnetism: no moments survive from a start with parallel spins.", "Band gap (SCAN): 2.97 eV, indirect, from a point near k = (0.48, 0.37, 0.36) to a point near k = (0.62, 0.39, −0.63). At their nearest, the two edges' k-points lie 0.11 Å⁻¹ apart. The least direct gap is 2.98 eV, at a point near k = (0.52, 0.39, −0.6). Here k is in the reciprocal axes of the conventional cell."]}, "run_times": {"this_calculation": ["VASP, SCAN single point, 4 runs (9 atoms): from 4.7 min (50 k-points, spin-polarised, light settings) to 6.6 min (60 k-points, spin-polarised, light settings) on 4 vCPUs (AMD EPYC), summing to 24 min.", "The learned potential PET-OMat, finite-difference Hessian to precondition DFT's relaxation, 3 runs (9 atoms): 10 to 13 s each on 4 vCPUs (AMD EPYC), summing to 33 s.", "VASP, SCAN relaxation, 3 runs (9 atoms): from 2.5 min (60 k-points, 3 steps) to 6.7 min (30 k-points, 5 steps) on 16 vCPUs, summing to 16 min.", "VASP, SCAN single point with band energies (9 atoms, 108 k-points, bands at 354 k-points): 5.6 min on 16 vCPUs (AMD EPYC).", "Together these used 7.3 vCPU-hours."]}}